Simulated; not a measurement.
{"formula": "C7H6AgF3N2O2", "space_group": "P-1", "property": "Bader charges", "method": {"name": "r²SCAN+rVV10, with Bader's analysis of the density", "program": "our DFT code", "known_error": "In our tests on over 100 crystals, our DFT code's and VASP's mean charges of an element differed by 0.01 e in the median, and by about 0.3 e at most, in perchlorates, where our DFT code's match a calculation with all the electrons."}, "notes": ["Sites are numbered by element in the order of the structure's list, and are given only where an element's atoms differ by 0.05 e or more.", "A Bader charge is not an oxidation state: in a salt it's usually smaller, and in an alloy it also counts how the atoms share the space.", "Our own script averages the atoms' charges, and gives any maximum of the density on a bond between two like atoms of a non-metal or metalloid to those atoms.", "The remaining notes are on the crystal's structure and ground state.", "r²SCAN+rVV10 puts Cu's and Ag's filled d levels too high, so such a compound's gap is typically 0.6 to 1.1 eV too narrow, and can close."], "values": {"mean_charges_e": {"Ag": 0.63, "C": 0.74, "O": -1.25, "N": -1.26, "H": 0.22, "F": -0.68}, "charges_of_unlike_sites_e": {"C1": 0.97, "C2": 0.0, "C3": -0.03, "C4": -0.01, "C5": 0.53, "C6": 1.85, "C7": 1.84, "N1": -1.22, "N2": -1.31, "H1": 0.49, "H2": 0.09, "H3": 0.08, "H4": 0.47, "H5": 0.07, "H6": 0.08}, "mean_basin_volumes_Å3": {"Ag": 21.4, "C": 8.3, "O": 15.8, "N": 13.2, "H": 4.9, "F": 14.7}}, "structure": {"cell": {"a": 6.564, "b": 7.67, "c": 8.487, "alpha": 92.15, "beta": 91.76, "gamma": 91.57}, "sites": [["Ag", "2i", 0.2138, 0.46, 0.4789], ["C", "2i", 0.0181, 0.7228, 0.2488], ["C", "2i", 0.0382, 0.2001, 0.8915], ["C", "2i", 0.0598, 0.7517, 0.9723], ["C", "2i", 0.2133, 0.6304, -0.0204], ["C", "2i", 0.2585, 0.5592, 0.1234], ["C", "2i", 0.4027, 0.8096, 0.6475], ["C", "2i", 0.4314, 0.0682, 0.2686], ["O", "2i", 0.2347, 0.8756, 0.6223], ["O", "2i", 0.4566, 0.6561, 0.6218], ["N", "2i", 0.0746, 0.2342, 0.609], ["N", "2i", 0.1616, 0.6023, 0.2553], ["H", "2i", 0.0352, 0.7965, 0.478], ["H", "2i", 0.0174, 0.8072, 0.8609], ["H", "2i", 0.1566, 0.1047, 0.8915], ["H", "2i", 0.1663, 0.1296, 0.6197], ["H", "2i", 0.2909, 0.5876, 0.875], ["H", "2i", 0.3729, 0.461, 0.1359], ["F", "2i", 0.2465, 0.0865, 0.3306], ["F", "2i", 0.4125, 0.1066, 0.1154], ["F", "2i", 0.4769, 0.8992, 0.2749]], "relaxed_in": "r²SCAN+rVV10", "starting_structure": "a measured one from the Crystallography Open Database"}, "ground_state": {"method": "r²SCAN+rVV10", "program": "our DFT code", "energy_above_hull_meV_per_atom": 250, "magnetic_order": "none"}, "notes_on_the_results": {"notes": ["The remaining notes are on the crystal's structure and ground state.", "Its volume ends 7% smaller than in the measured structure from which it began. The calculation leaves out thermal and zero-point expansion."]}, "run_times": {"this_property": ["Our DFT code, r²SCAN+rVV10 single point with Bader charges (42 atoms, 96 k-points): 46 s on 16 vCPUs (AMD EPYC)."]}}